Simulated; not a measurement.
{"formula": "GaSe2", "space_group": "P1", "property": "effective masses", "method": {"name": "r²SCAN+rVV10 without spin–orbit coupling or phonons, as the bare bands' conductivity masses, averaged over each edge's carriers at 300 K", "program": "The DFT code and BoltzTraP2 26.3.1", "known_error": "In our tests against HSE06 with spin–orbit coupling, r²SCAN's mean masses were 8% off for the electrons of 12 semiconductors and 13% off for the holes of nine, which were mostly too light."}, "notes": ["A carrier's mass is the harmonic mean over directions.", "The distance to the next band is the least at one k-point, among the states within 0.1 eV of the edge.", "Coordinates of k are in the reciprocal axes of the conventional cell."], "caution": "The crystal's structure or ground state is in some doubt; see the notes after the results.", "values": {"electron_mass_mₑ": 0.33, "electron_masses_by_direction_mₑ": {"at 17° from [11−1]": 0.15, "at 16° from [1−1−1]": 0.71, "at 19° from [101]": 0.84}, "electron_density_of_states_mass_mₑ": 0.94, "effective_density_of_conduction_states_at_300_K_per_cm3": 2.3e+19, "conduction_bottom_at": "near k = (0.02, 0.23, −0.08)", "distance_to_the_next_conduction_band_eV": 0.68, "hole_mass_mₑ": 1.4, "hole_masses_by_direction_mₑ": {"at 3° from a": 0.71, "at 3° from the normal to the ab plane": 1.8, "at 10° from b": 4.7}, "hole_density_of_states_mass_mₑ": 1.8, "effective_density_of_valence_states_at_300_K_per_cm3": 6.3e+19, "valence_top_at": "zone-boundary point k = (0, 0.5, 0)", "distance_to_the_next_valence_band_eV": 0.4}, "structure": {"cell": {"a": 3.849, "b": 6.041, "c": 6.901, "alpha": 69.54, "beta": 87.06, "gamma": 81.91}, "sites": [["Ga", "1a", 0, 0, 0], ["Ga", "1a", 0.324, 0.582, 0.739], ["Se", "1a", 0.1234, 0.9949, 0.6667], ["Se", "1a", 0.4014, 0.4863, 0.4292], ["Se", "1a", 0.4973, 0.8919, 0.2387], ["Se", "1a", 0.8427, 0.4184, 0.9709]], "relaxed_in": "r²SCAN+rVV10", "starting_structure": "a calculated one from the Alexandria database"}, "ground_state": {"method": "r²SCAN+rVV10", "program": "dft", "energy_above_hull_meV_per_atom": 82, "magnetic_order": "none"}, "notes_on_the_results": {"notes": ["The remaining notes are on the crystal's structure and ground state.", "At its size, the gap in r²SCAN+rVV10 is typically 20 to 40% too narrow, by our tests, and can be under half the real one."]}, "run_times": {"this_property": ["r²SCAN+rVV10 single point with band energies, 5 runs (6 atoms, 72 k-points): from 7 s (bands at 182 k-points) to 13 s (bands at 320 k-points) on 16 vCPUs (AMD EPYC), summing to 54 s.", "r²SCAN+rVV10 single point with band energies (6 atoms, 72 k-points, bands at 1 k-point): 10 s on 4 vCPUs (AMD EPYC).", "BoltzTraP2, band interpolation and Boltzmann transport (6 atoms, 3 bands, 693 irreducible k-points): 17 s on 4 vCPUs (Intel Xeon).", "Together these used 16 vCPU-minutes."]}}